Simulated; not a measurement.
{"material": "amorphous SiO₂/largely crystalline HfO₂ with an oxide layer of 50% Bi and 50% La", "family": "dipole layers between amorphous silica and largely crystalline hafnia", "design": {"dopant": "La", "codopant": "Bi", "share": 50}, "added_cations_1e14_per_cm2": {"Bi": 3.63, "La": 3.63}, "method": "Learned potentials made this structure. NEP89 quenched the two films, and PET-MAD relaxed them, and then, with every mass set to 25 u, melted the middle of the stack at 5000 K, held it at 3200 K for 4.5 ps, cooled it to 1400 K in 9 ps and then to 100 K, and relaxed it. r²SCAN at 500 eV (PAW, Γ point, dipole correction) then relaxed it for up to 12 steps, towards 0.12 eV/Å. Atoms tagged 0 stayed where the potentials put them, and those tagged 2 moved as one body. The undoped stacks' and crystalline oxides' values were calculated beforehand in the DFT code, with the same PAW files. A threshold shift is the vacuum step of a blank, which is the same stack with a layer of HfO₂, less this stack's.", "check_against_measurements": "This method missed its check: for six elements, differences between mean shifts were 0.32 V off, where 0.25 was allowed and predicting no change gives 0.44. That supports a large change's direction, and not its size. The other quantities are unchecked. No measured shift was compared for Bi.", "limits": "There is no silicon channel, gate metal or fixed charge, and the layer was put at the interface by hand. The potentials have no explicit long-range electrostatics. PET-MAD's energies favour large dipoles more than r²SCAN's do, so it probably exaggerates differences between layers. The slab's free faces can set its gap. The melt's height is fixed by an assumed volume for each oxide, which the added thickness mostly repeats.", "note": "This is one small glass. Its step scatters from glass to glass by 0.6 to 1.2 V, depending on the layer, so only the mean of many is a prediction. A state's shares are as the DFT code divides it among the atoms, and another division would give other shares.", "zero_of_the_shifts": "The blank only adds HfO₂ to HfO₂, which should shift nothing, yet its vacuum step lies 0.26 ± 0.05 V from that of the stack with no layer, for an unknown cause. So the zero of these shifts is unsure by about that much, and those from the blank were mostly more negative than the measured ones.", "threshold_shift_of_all_cells_V": {"mean": -0.727, "standard_error": 0.077, "cells": 128, "mean_from_the_stack_with_no_layer": -0.463}, "r2SCAN": {"vacuum_step_hafnia_less_silica_eV": -1.117, "slab_gap_eV": 3.775, "highest_filled_state_shares": {"O": 0.81, "Si": 0.0, "Hf": 0.02, "Bi": 0.1, "La": 0.07}, "lowest_empty_state_shares": {"O": 0.44, "Si": 0.0, "Hf": 0.08, "Bi": 0.45, "La": 0.03}, "threshold_shift_V": -0.506, "largest_force_left_eV_per_angstrom": 0.094, "dopants": {"Bi": {"effective_coordination_number": 3.39, "oxygen_bond_angstrom": 2.167, "share_of_its_oxygens_on_Si": 0.33, "share_of_its_oxygens_on_Hf": 0.5}, "La": {"effective_coordination_number": 5.67, "oxygen_bond_angstrom": 2.432, "share_of_its_oxygens_on_Si": 0.52, "share_of_its_oxygens_on_Hf": 0.38}}, "Si_O_Si_bridges": 42, "oxygens_on_one_Si": 12, "O_O_bonds": 0}, "structure_from_the_learned_potentials": {"cell_angstrom": [10.5, 10.5, 30.0], "elements": "O Si O Si O O O Si Si Si Si O O O O O O O Si O O O O O O O O Si Si O O O Si Si Si Si O O O O O Si O Si Si O O Si O O O Si Si Si O O Si O O O O O O O O O O Si Si O O Si O O O O Hf O Hf O Hf O O O O O O O Hf O O O O Hf O Hf Hf Hf Hf Hf O O O O O O O O Hf Hf O O O O O O O O Hf Hf O O Hf O Hf O O Hf O Hf O Hf O O Hf O Hf O Hf Hf O Hf O O O O Bi Bi La O O O Bi O La O O O O La O Bi O La", "tags": "11100011011101111000110011011101001011001111000111100000000100000100000112211211111112122112122122112222121111211122211212222222211211212212112211111111111111111111", "positions_angstrom": [[8.053, 4.168, 12.092], [3.853, 2.618, 12.232], [7.206, 2.306, 10.409], [8.991, 2.382, 6.595], [5.299, 9.043, 7.494], [9.316, 6.219, 5.509], [3.469, 1.771, 13.586], [10.336, 10.163, 10.705], [4.609, 7.704, 8.077], [1.76, 4.726, 11.457], [8.019, 1.969, 16.826], [1.356, 0.22, 10.535], [9.418, 9.768, 7.856], [0.815, 1.421, 14.174], [6.887, 5.73, 9.938], [1.948, 6.296, 11.493], [4.307, 5.13, 9.826], [3.86, 3.095, 8.382], [1.38, 1.75, 6.954], [6.755, 5.609, 5.501], [2.893, 3.944, 12.355], [4.838, 7.631, 9.671], [10.026, 8.776, 5.508], [5.055, 3.831, 6.242], [9.288, 2.351, 15.896], [9.116, 0.592, 10.059], [8.08, 2.36, 7.949], [5.388, 6.214, 10.332], [9.337, 5.089, 11.684], [9.222, 6.648, 12.232], [10.437, 7.407, 7.706], [9.308, 5.433, 15.788], [5.292, 5.45, 6.175], [2.692, 6.386, 6.526], [2.628, 0.941, 9.722], [8.342, 5.941, 9.134], [5.151, 6.49, 11.905], [9.459, 5.292, 10.064], [0.071, 2.704, 6.867], [8.96, 0.892, 5.89], [1.91, 4.151, 9.932], [2.294, 0.659, 14.022], [0.253, 4.376, 12.087], [9.777, 8.015, 12.987], [9.948, 10.167, 6.358], [8.339, 5.241, 7.694], [8.464, 3.611, 5.676], [7.799, 1.344, 9.261], [9.917, 9.556, 12.203], [0.633, 7.707, 13.801], [5.453, 2.99, 12.194], [4.161, 2.634, 6.86], [5.199, 0.071, 8.009], [8.218, 5.172, 6.075], [0.951, 0.298, 6.356], [2.693, 2.35, 6.188], [10.4, 7.28, 6.076], [2.547, 5.174, 7.619], [3.906, 0.121, 8.987], [10.436, 8.695, 10.003], [8.208, 7.57, 8.975], [5.4, 6.366, 7.542], [3.919, 6.022, 5.492], [6.625, 0.3, 8.716], [1.715, 1.569, 8.517], [3.373, 1.812, 10.882], [4.995, 1.237, 6.883], [9.597, 8.398, 8.706], [3.162, 4.442, 8.947], [3.12, 7.67, 7.42], [1.366, 6.71, 5.674], [7.099, 2.772, 11.978], [8.254, 2.726, 20.662], [1.921, 9.813, 24.504], [1.922, 6.315, 24.508], [5.422, 4.498, 18.903], [4.019, 4.557, 20.359], [1.92, 2.813, 24.505], [7.464, 4.984, 16.036], [10.5, 6.31, 20.742], [4.303, 1.0, 20.323], [8.656, 8.418, 14.075], [3.017, 0.812, 18.513], [4.948, 9.615, 16.8], [5.657, 1.267, 18.8], [4.326, 4.565, 22.495], [3.026, 2.705, 20.353], [9.576, 4.571, 22.494], [3.072, 8.064, 24.08], [2.946, 9.882, 20.671], [0.322, 8.203, 18.843], [9.58, 8.063, 22.495], [2.757, 4.622, 18.751], [3.069, 1.064, 24.077], [6.847, 1.066, 22.691], [1.563, 6.3, 18.908], [0.486, 9.813, 22.975], [5.737, 6.315, 22.979], [4.161, 8.152, 20.386], [9.509, 8.235, 20.376], [9.573, 1.07, 22.492], [1.601, 4.565, 22.69], [9.613, 9.817, 24.443], [9.611, 2.818, 24.445], [5.534, 6.318, 20.849], [9.614, 6.315, 24.45], [6.656, 6.47, 16.99], [7.973, 4.749, 19.193], [1.612, 9.866, 19.213], [9.552, 4.438, 20.383], [6.851, 4.566, 22.689], [8.992, 9.41, 16.635], [0.314, 2.845, 20.776], [4.449, 7.516, 14.519], [4.323, 1.065, 22.495], [7.174, 6.315, 24.508], [4.364, 9.816, 24.452], [0.303, 9.871, 20.862], [6.767, 2.94, 19.275], [8.318, 1.066, 24.076], [1.679, 6.64, 16.967], [4.364, 6.312, 24.448], [8.323, 8.064, 24.079], [1.606, 8.064, 22.689], [3.069, 4.563, 24.079], [7.17, 2.817, 24.506], [6.854, 8.063, 22.691], [5.733, 2.816, 22.978], [7.172, 9.814, 24.505], [9.459, 1.1, 20.303], [5.382, 7.891, 18.771], [5.734, 9.814, 22.98], [8.375, 9.944, 20.103], [8.112, 7.479, 19.247], [0.484, 2.815, 22.976], [0.274, 4.534, 18.784], [8.321, 4.566, 24.078], [1.598, 1.064, 22.688], [1.589, 2.876, 18.874], [0.486, 6.316, 22.979], [5.492, 2.817, 20.88], [6.575, 6.255, 19.055], [4.328, 8.07, 22.498], [4.36, 2.814, 24.447], [7.184, 0.825, 16.087], [7.698, 1.698, 13.002], [0.605, 3.33, 15.27], [6.294, 7.063, 13.594], [10.175, 7.585, 16.152], [2.661, 0.086, 15.511], [1.725, 2.732, 16.864], [8.318, 1.597, 18.389], [4.147, 1.052, 16.663], [6.494, 5.173, 14.387], [2.834, 7.836, 12.81], [7.041, 3.268, 17.039], [2.962, 6.397, 20.488], [2.331, 9.987, 12.956], [5.449, 9.797, 20.836], [7.152, 9.663, 18.024], [2.846, 8.266, 18.694], [4.113, 7.666, 16.81], [0.446, 1.06, 18.901], [8.869, 0.303, 14.396]]}, "structure_after_r2SCAN": {"cell_angstrom": [10.5, 10.5, 30.0], "elements": "O Si O Si O O O Si Si Si Si O O O O O O O Si O O O O O O O O Si Si O O O Si Si Si Si O O O O O Si O Si Si O O Si O O O Si Si Si O O Si O O O O O O O O O O Si Si O O Si O O O O Hf O Hf O Hf O O O O O O O Hf O O O O Hf O Hf Hf Hf Hf Hf O O O O O O O O Hf Hf O O O O O O O O Hf Hf O O Hf O Hf O O Hf O Hf O Hf O O Hf O Hf O Hf Hf O Hf O O O O Bi Bi La O O O Bi O La O O O O La O Bi O La", "tags": "11100011011101111000110011011101001011001111000111100000000100000100000112211211111112122112122122112222121111211122211212222222211211212212112211111111111111111111", "positions_angstrom": [[8.162, 4.265, 12.046], [4.005, 2.721, 12.145], [7.276, 2.351, 10.38], [8.991, 2.382, 6.595], [5.299, 9.043, 7.494], [9.316, 6.219, 5.509], [3.835, 1.875, 13.529], [10.386, 10.199, 10.678], [4.609, 7.704, 8.077], [1.839, 4.801, 11.454], [8.654, 2.658, 16.627], [1.418, 0.251, 10.561], [9.418, 9.768, 7.856], [1.246, 1.67, 14.177], [6.891, 5.729, 9.934], [2.077, 6.361, 11.51], [4.314, 5.128, 9.818], [3.86, 3.095, 8.382], [1.38, 1.75, 6.954], [6.755, 5.609, 5.501], [2.958, 3.976, 12.344], [4.849, 7.63, 9.665], [10.026, 8.776, 5.508], [5.055, 3.831, 6.242], [9.84, 2.894, 15.573], [9.152, 0.609, 10.031], [8.08, 2.36, 7.949], [5.387, 6.212, 10.344], [9.432, 5.211, 11.69], [9.368, 6.772, 12.259], [10.437, 7.407, 7.706], [9.893, 5.912, 15.607], [5.292, 5.45, 6.175], [2.692, 6.386, 6.526], [2.663, 0.979, 9.722], [8.342, 5.941, 9.134], [5.188, 6.516, 11.91], [9.514, 5.397, 10.065], [0.071, 2.704, 6.867], [8.96, 0.892, 5.89], [1.919, 4.177, 9.945], [2.665, 0.83, 14.095], [0.338, 4.478, 12.098], [9.909, 8.137, 13.046], [9.948, 10.167, 6.358], [8.339, 5.241, 7.694], [8.464, 3.611, 5.676], [7.814, 1.346, 9.252], [10.012, 9.641, 12.192], [0.802, 7.912, 13.81], [5.567, 3.178, 12.072], [4.161, 2.634, 6.86], [5.199, 0.071, 8.009], [8.218, 5.172, 6.075], [0.951, 0.298, 6.356], [2.693, 2.35, 6.188], [10.4, 7.28, 6.076], [2.547, 5.174, 7.619], [3.906, 0.121, 8.987], [10.462, 8.73, 9.98], [8.208, 7.57, 8.975], [5.4, 6.366, 7.542], [3.919, 6.022, 5.492], [6.625, 0.3, 8.716], [1.715, 1.569, 8.517], [3.446, 1.869, 10.851], [4.995, 1.237, 6.883], [9.597, 8.398, 8.706], [3.162, 4.442, 8.947], [3.12, 7.67, 7.42], [1.366, 6.71, 5.674], [7.206, 2.884, 11.928], [9.073, 3.485, 20.454], [2.752, 10.591, 24.296], [2.753, 7.093, 24.3], [6.213, 5.272, 18.705], [4.824, 5.305, 20.154], [2.75, 3.59, 24.296], [8.014, 5.669, 15.74], [11.331, 7.086, 20.525], [5.098, 1.763, 20.11], [8.786, 8.567, 14.121], [3.841, 1.518, 18.298], [5.68, 10.232, 16.505], [6.44, 2.037, 18.605], [5.157, 5.343, 22.287], [3.828, 3.461, 20.098], [10.406, 5.348, 22.285], [3.902, 8.841, 23.872], [3.752, 10.642, 20.459], [1.086, 8.982, 18.625], [10.41, 8.84, 22.287], [3.552, 5.404, 18.532], [3.899, 1.841, 23.869], [7.677, 1.843, 22.483], [2.375, 7.072, 18.758], [1.316, 10.591, 22.767], [6.567, 7.092, 22.771], [4.966, 8.906, 20.196], [10.302, 9.012, 20.165], [10.403, 1.847, 22.284], [2.432, 5.343, 22.482], [10.443, 10.595, 24.235], [10.441, 3.595, 24.236], [6.361, 7.096, 20.651], [10.444, 7.092, 24.242], [7.382, 7.163, 16.793], [8.758, 5.528, 19.047], [2.419, 10.614, 18.988], [10.36, 5.203, 20.183], [7.681, 5.344, 22.481], [9.59, 10.037, 16.389], [1.133, 3.621, 20.56], [4.911, 8.056, 14.331], [5.153, 1.842, 22.286], [8.004, 7.092, 24.299], [5.194, 10.594, 24.244], [1.122, 10.626, 20.65], [7.565, 3.713, 19.081], [9.148, 1.843, 23.868], [2.388, 7.421, 16.783], [5.194, 7.09, 24.24], [9.153, 8.842, 23.871], [2.436, 8.842, 22.48], [3.899, 5.34, 23.87], [8.0, 3.594, 24.298], [7.684, 8.841, 22.482], [6.563, 3.594, 22.77], [8.002, 10.591, 24.297], [10.272, 1.867, 20.093], [6.172, 8.659, 18.59], [6.564, 10.591, 22.771], [9.185, 10.711, 19.928], [8.94, 8.241, 18.974], [1.314, 3.593, 22.767], [1.056, 5.307, 18.57], [9.151, 5.343, 23.87], [2.428, 1.842, 22.48], [2.366, 3.659, 18.637], [1.316, 7.094, 22.771], [6.296, 3.596, 20.678], [7.368, 7.02, 18.842], [5.159, 8.848, 22.289], [5.19, 3.592, 24.239], [7.742, 1.492, 16.025], [7.776, 1.82, 12.964], [1.205, 3.726, 14.996], [6.6, 7.64, 13.134], [10.66, 8.044, 16.242], [3.153, 0.459, 15.614], [2.407, 3.397, 16.638], [9.094, 2.359, 18.173], [4.796, 1.616, 16.361], [7.0, 5.908, 14.118], [3.008, 7.896, 12.871], [7.72, 3.988, 16.839], [3.771, 7.136, 20.33], [2.595, 10.072, 13.131], [6.271, 10.564, 20.613], [7.807, 10.42, 17.943], [3.618, 8.953, 18.546], [4.806, 8.304, 16.582], [1.257, 1.822, 18.705], [9.248, 0.631, 14.342]]}, "run_times": ["melt and quench of 2 cells with the learned potential PET-MAD, 64 runs (164 atoms): 2,328 to 7,603 s each on 4 vCPUs (AMD EPYC, Intel Xeon).", "r²SCAN relaxation, 128 runs (164 atoms): 131 to 1,027 s each on 16 vCPUs (AMD EPYC, Intel Xeon).", "HSE06 single point, 4 runs (164 atoms): 417 to 1,067 s each on 16 vCPUs (AMD EPYC, Intel Xeon)."]}